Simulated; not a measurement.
{"formula": "Ba2Sr2Cu3CoO12", "space_group": "Pm", "property": "electric field gradients and quadrupole couplings", "method": {"name": "r²SCAN", "program": "dft", "known_error": "In our tests on 74 crystals, none a known magnet or with a U, 83 quadrupole couplings lay typically 10% from the measured ones, but small ones can be far off, and in four salts with nearly degenerate d orbitals Fe's Mössbauer splittings were mostly 1.6 to 3 times too large."}, "notes": ["The gradients are those of the magnetic state, whose order, uneven filling of the orbitals or slight distortion can give a site a gradient or an asymmetry that the structure's symmetry forbids. An NQR line leaves out the hyperfine field of that order, which would split it.", "The remaining notes are on the crystal's structure and ground state.", "Without a U, r²SCAN can turn an insulating oxide or halide with moments into a metal.", "r²SCAN can give a metal moments that are too large, or that the real one lacks, and can choose the wrong order."], "caution": "Some of these results are doubtful; see the notes after them.", "values": {"sites": null}, "structure": {"cell": {"a": 7.779, "b": 7.761, "c": 7.782, "beta": 90.15}, "sites": [["Ba", "1a", 0, 0, 0], ["Ba", "1a", 0.4952, 0, 0.0013], ["Ba", "1b", 0.001, 0.5, 0.4949], ["Ba", "1b", 0.4962, 0.5, 1], ["Sr", "1a", 0.0041, 0, 0.4924], ["Sr", "1a", 0.4935, 0, 0.4938], ["Sr", "1b", 0.0024, 0.5, 0.0026], ["Sr", "1b", 0.4931, 0.5, 0.4928], ["Cu", "2c", 0.2482, 0.2501, 0.2488], ["Cu", "2c", 0.248, 0.2501, 0.7467], ["Cu", "2c", 0.7483, 0.25, 0.2484], ["Co", "2c", 0.748, 0.2496, 0.7438], ["O", "1a", 0.2486, 0, 0.2583], ["O", "1a", 0.248, 0, 0.7356], ["O", "1a", 0.7481, 0, 0.2604], ["O", "1a", 0.7482, 0, 0.7418], ["O", "1b", 0.249, 0.5, 0.25], ["O", "1b", 0.2499, 0.5, 0.7436], ["O", "1b", 0.7481, 0.5, 0.2485], ["O", "1b", 0.7473, 0.5, 0.744], ["O", "2c", 0.2428, 0.2549, 0.9963], ["O", "2c", 0.2524, 0.2461, 0.4989], ["O", "2c", 0.4997, 0.25, 0.2588], ["O", "2c", 0.5094, 0.2495, 0.7408], ["O", "2c", 0.7465, 0.2475, 0.5079], ["O", "2c", 0.7513, 0.2536, 0.9843], ["O", "2c", 0.9869, 0.25, 0.7455], ["O", "2c", 0.9969, 0.2495, 0.2489]], "relaxed_in": "r²SCAN", "starting_structure": "a calculated one from the Materials Project"}, "ground_state": {"method": "r²SCAN", "program": "dft", "energy_above_hull_meV_per_atom": 156, "magnetic_order": "ferromagnetic", "kind_of_order_is_decided_in_this_method": false}, "notes_on_the_results": {"notes": ["The gradients are for atoms at rest. Vzz is the tensor's principal value of largest size, in 10²¹ V/m², and η its asymmetry. C_Q is the size of eQVzz/h, for ⁶³Cu, which has spin 3/2 and Q = −220 mb (Stone, IAEA, INDC(NDS)-0833, 2021). A site's number counts its element's sites in the structure's order. None is given as a value, since a gradient at Cu didn't settle.", "The gradient at Cu1 didn't settle, since its Vzz of about +0.21 changes by 0.27 on a coarser mesh of k-points.", "At Cu2, Vzz = −2.01 along a (towards a neighbouring O) and η = 0.20, so ⁶³Cu has C_Q = 10.7 MHz and its NQR line at 5.39 MHz. A coarser mesh of k-points changes it by 17%.", "At Cu3, Vzz = −2.11 along c (towards a neighbouring O) and η = 0.18, so ⁶³Cu has C_Q = 11.2 MHz and its NQR line at 5.64 MHz. A coarser mesh of k-points changes it by 12%.", "By Löwdin's projections, Cu2's d orbitals hold 9.11 electrons, and dxy + dx²−y² − (dxz + dyz)/2 − dz² is −0.12, with z along the axis of Vzz; Cu3's d orbitals hold 9.11 electrons, and dxy + dx²−y² − (dxz + dyz)/2 − dz² is −0.13, with z along the axis of Vzz. These counts move charge from anions to cations, so they compare only between sites with like neighbours, and to about 0.03 electron. A positive imbalance makes Vzz more positive, but uneven p orbitals, which aren't counted, often outweigh it.", "Vzz at other sites: Ba1 +2.81, Ba2 −2.30, Ba3 −3.04, Ba4 −4.04, Sr1 −2.24, Sr2 −1.26, Sr3 +1.47, Sr4 +1.35, Co +2.27, O1 +19.2, O2 +18.4, O3 +18.4, O4 +15.1, O5 +19.1, O6 +18.4, O7 +18.4, O8 +15.0, O9 +18.9, O10 +18.9, O11 +19.0, O12 +14.2, O13 +13.9, O14 +14.1, O15 +14.1, O16 +18.9.", "At another element's site that isn't called unsure, a coarser mesh of k-points may change the gradient by up to a quarter, or by 0.04 × 10²¹ V/m² where it is small.", "The remaining notes are on the crystal's structure and ground state.", "The magnetic order is undecided, since the lowest states are too close to rank with confidence."]}, "run_times": {"this_property": ["r²SCAN single point with electric field gradients, 2 runs (40 atoms, spin-polarised): 6.0 min (108 k-points) and 13 min (240 k-points) on 16 vCPUs.", "r²SCAN single point (40 atoms, 224 k-points, spin-polarised): 5.5 min on 16 vCPUs (AMD EPYC).", "Together these used 6.6 vCPU-hours."]}}